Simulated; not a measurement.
{"formula": "Sr8As5I", "space_group": "I-4", "property": "relaxed structure and formation energy", "method": {"name": "r²SCAN+rVV10", "program": "dft"}, "notes": ["A learned potential took the relaxation's first steps, and DFT finished it. No distortion of lower symmetry was looked for, except any that an order of spins or orbitals brings, so the crystal may be unstable against one.", "The values with spin–orbit coupling rest on a further run, with no atom moved. All the others leave it out.", "The hull is built from a list of measured and predicted phases of these elements, in the same method. Most of those were relaxed by a learned potential and then loosely by DFT, which in a few left the potential's cell as it was.", "A label such as Sr1 counts that element's sites, in the structure's order.", "Our list of phases has no other structure of this formula, so none was compared.", "The gap in r²SCAN+rVV10 is typically 20 to 30% too narrow, by our tests."], "values": {"formation_energy_eV_per_atom": -1.467, "energy_above_hull_meV_per_atom": 0, "cohesive_energy_eV_per_atom": 3.77, "band_gap_eV": 1.91, "gap_is_direct": true, "least_direct_gap_eV": 1.91, "density_g_per_cm3": 4.63, "volume_Å3_per_atom": 30.8, "magnetic_order": "none", "formation_energy_with_spin_orbit_eV_per_atom": -1.465, "band_gap_with_spin_orbit_eV": 1.82, "least_direct_gap_with_spin_orbit_eV": 1.82, "dimensions_of_bonding": 3, "is_polar": false, "nearest_neighbours_Å": {"Sr–As": 3.06, "Sr–I": 3.34}, "neighbours": {"Sr1": "5 As at 3.06 to 3.61 Å, 1 I at 3.59 Å and 1 Sr at 3.59 Å [SrAs₅I octahedron, uneven bonds, angles 76 to 108°]", "Sr2": "5 As at 3.10 to 3.40 Å and 1 I at 3.34 Å [SrAs₅I octahedron, angles 81 to 111°]", "As1": "8 Sr (4 at 3.09 and 4 at 3.39 Å)", "As2": "8 Sr at 3.06 to 3.61 Å", "I": "8 Sr (4 at 3.34 and 4 at 3.59 Å)"}, "shortest_distances_of_other_pairs_Å": {"Sr–Sr": 3.45}, "lowest_mixture_of_other_formulas": [{"formula": "Sr3As2", "space_group": "Pnma", "share_of_atoms": 0.714, "formation_energy_eV_per_atom": -1.357, "structure_is_by_analogy": true}, {"formula": "Sr2AsI", "space_group": "R-3m", "share_of_atoms": 0.286, "formation_energy_eV_per_atom": -1.707, "structure_is_by_analogy": true}], "energy_above_that_mixture_meV_per_atom": -10}, "structure": {"cell": {"a": 9.55, "c": 9.457}, "sites": [["Sr", "8g", 0.0681, 0.3085, 0.931], ["Sr", "8g", 0.0768, 0.1634, 0.309], ["As", "2a", 0, 0, 0], ["As", "8g", 0.1339, 0.2472, 0.6202], ["I", "2c", 0, 0.5, 0.25]], "relaxed_in": "r²SCAN+rVV10", "before_relaxation": {"source": "a calculated one, made by putting other elements into a structure from the Materials Project or the Crystallography Open Database and relaxing it with the learned potential PET-OMat", "space_group": "I-4", "cell": {"a": 9.665, "c": 9.575}, "sites": [["Sr", "8g", 0.0649, 0.3059, 0.9291], ["Sr", "8g", 0.0765, 0.1651, 0.3118], ["As", "2a", 0, 0, 0], ["As", "8g", 0.1353, 0.246, 0.6213], ["I", "2c", 0, 0.5, 0.25]]}}, "notes_on_the_results": {"notes": ["Through its 5 As and 1 I, each Sr shares faces with 5 Sr, edges with 6 Sr, and corners with 15 Sr (Sr–As/I–Sr 125 to 165°).", "The formation energy is relative to fcc Sr (ferromagnetic in r²SCAN+rVV10, unlike the real metal; the moments lower that metal by about 8 meV per Sr atom), grey As and solid I₂.", "The relaxed crystal is itself among the listed phases, one from Alexandria.", "No moments survive from a start with parallel spins.", "The band gap is direct, at Γ."], "on_the_method": {"known_error": "On compounds with a large volume per atom in our tests, it missed measured formation enthalpies by 0.06 eV per atom and volumes by 1.7% on average. Its competing phases and elements may have used any of our builds. Put on one zero, their energies agreed within 0.13 meV per atom in nine of ten, but about one magnetic run in fifty ended in another state."}}, "run_times": {"relaxation_and_ground_state": ["The learned potential PET-MAD, first guess at the structure, which DFT may not use (14 atoms): 13 s on 4 vCPUs (AMD EPYC).", "r²SCAN+rVV10 single point, 3 runs (14 atoms): from 17 s (3×3×3 k-mesh) to 38 s (3×3×3 k-mesh, spin-polarised) on 4 vCPUs (Intel Xeon), summing to 90 s.", "r²SCAN+rVV10 relaxation (14 atoms, 3×3×3 k-mesh, 4 steps): 9 s on 16 vCPUs (AMD EPYC).", "r²SCAN+rVV10 single point with band energies (14 atoms, 3×3×3 k-mesh, bands at 34 k-points): 15 s on 16 vCPUs (Intel Xeon).", "r²SCAN+rVV10 single point with band energies (14 atoms, 3×3×3 k-mesh, bands at 19 k-points): 39 s on 4 vCPUs (Intel Xeon).", "r²SCAN+rVV10+SOC single point with band energies (14 atoms, 3×3×3 k-mesh, bands at 8 k-points): 16 s on 16 vCPUs (AMD EPYC).", "Together these used 20 vCPU-minutes."]}}